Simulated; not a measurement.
{"material": "amorphous Sc₀.₉Sr₀.₁O₁.₄₅ on Si", "family": "amorphous insulators on silicon, germanium and other cubic channels", "design": {"channel": "Si", "host": "Sc", "guest": "Sr", "share": 0.1, "nitrogen": 0}, "what": "one periodic stack of amorphous Sc₀.₉Sr₀.₁O₁.₄₅ and Si(001), with two interfaces", "formula": "Sc44Sr5O87Si88", "method": "A stack is periodic, with two abrupt interfaces on Si(001), and has no native oxide, interlayer, hydrogen or fixed charge. The insulator has just enough extra anions to take the electrons of the faces' cut bonds. The insulator was melted and quenched between the faces by the learned potential PET-MAD, with every mass set to 25 u, under restraints that keep the channel whole, its back bonds free of anions, the anions apart and the film unpolarised. Then r²SCAN relaxed it for up to about eight steps at one k-point, with the channel's inner planes held, and lined up the two sides by the potentials at their atoms. The insulator's edges are medians over 6 cells of the glass alone, which PET-MAD quenched and r²SCAN relaxed. They are from PBE0 with 1/ε∞ of exact exchange, in one snapshot of PET-MAD's zero-point and 300 K vibrations. The channel's edges are HSE06's at r²SCAN's lattice, with the valence edge raised as spin–orbit coupling raises r²SCAN's. The code is our DFT code, but for the channel's lattice and spin–orbit shift and the glass's ε∞, which are VASP's.", "check_against_measurements": {"summary": "This method failed its check, against internal photoemission from one group on 12 channels and photoemission from seven groups on silicon. Between channels, a change in the insulator's conduction edge over the channel's valence edge was 0.68 eV off (root mean square), where 0.5 was allowed and predicting no change gives 0.70. A change of insulator was 0.69 eV off for electrons, against 0.64, and 0.87 for holes, against 0.92. Without silica, both were about twice as far off as predicting no change. Against internal photoemission, the conduction edges of insulators other than silica lay 0.5 eV too low on silicon, on average, and 0.5 eV too high on germanium. Barriers for holes were 0.7 eV too high on average, and Al₂O₃'s and HfO₂'s on silicon 0.9 to 2.3 eV too high. Nine of the alloy channels weren't compared, SiGe among them. The channel's gap, which the barrier for electrons subtracts, is unchecked, as are the density, the permittivity and the bonds.", "properties": {}}, "caveats": ["The potential feels no long-range field, and it sets where the ions near the interface end up, and so the interface's dipole. Melting eight pairs again in r²SCAN moved their mean barriers by up to 0.7 eV, and the standard errors leave that out.", "A stack has a gap if r²SCAN gives it over 0.3 eV at its one k-point. The others are averaged in, and the mean is unsound if they are the majority.", "By our own rule, a cell is partly crystallised if its cations' strongest Bragg peak is over half a perfect crystal's. Glassy ones have 0.15 to 0.4 of it, and some lie between.", "The hybrid's gaps of these glasses can miss those of real films by about 2 eV either way. Silica's is 9.9 eV against a measured 8.9 (Afanas'ev and Stesmans, 2000)."], "against_photoemission": "This very pair wasn't compared. In the check's Sc₂O₃ on Si, the insulator's conduction edge over the channel's valence edge is 0.33 eV below one group's measured value, and the barrier for holes is 0.51 eV above what follows from that group's gap of the insulator. This design may miss by another amount.", "this_stack": {"electron_barrier_ev": 1.954, "hole_barrier_ev": 2.841, "r2scan_gap_at_one_k_point_ev": 1.118}, "mean_of_all_stacks": {"electron_barrier_ev": 1.682, "hole_barrier_ev": 3.112, "percent_with_a_gap": 100.0}, "partly_crystallised": false, "strongest_bragg_peak_of_the_cations": 0.174, "mean_atom_of_the_channel_faces": {"bonds_to_insulator_anions": 2.0, "bonds_to_insulator_cations": 0.0, "bonds_along_the_face": 0.0, "share_with_under_four_bonds": 0.0}, "largest_force_left_ev_angstrom": 0.07, "quench_ps": 13.8, "structure_from_learned_potential": {"lattice_angstrom": [[10.88, 0.0, 0.0], [0.0, 10.88, 0.0], [0.0, 0.0, 31.532]], "sites_fractional": [["Si", 0.9867, 0.9837, 0.4324], ["Si", 0.278, 0.2736, 0.4343], ["Si", 0.0442, 0.5176, 0.4314], ["Si", 0.2509, 0.7283, 0.4328], ["Si", 0.5288, 0.0362, 0.4344], ["Si", 0.744, 0.235, 0.4302], ["Si", 0.48, 0.4855, 0.4336], ["Si", 0.774, 0.7813, 0.4401], ["Si", 0.1369, 0.3737, 0.3867], ["Si", 0.3849, 0.1336, 0.3899], ["Si", 0.1338, 0.8745, 0.3918], ["Si", 0.3831, 0.6242, 0.3868], ["Si", 0.6251, 0.3765, 0.3908], ["Si", 0.8805, 0.1225, 0.3875], ["Si", 0.6308, 0.8807, 0.3928], ["Si", 0.8785, 0.6266, 0.3961], ["Si", 0.0031, 0.2518, 0.3454], ["Si", 0.2538, 0.0037, 0.3476], ["Si", 0.0019, 0.7504, 0.3481], ["Si", 0.2553, 0.5026, 0.3436], ["Si", 0.504, 0.2551, 0.3448], ["Si", 0.7504, 0.0005, 0.3454], ["Si", 0.5065, 0.756, 0.3467], ["Si", 0.7534, 0.5045, 0.3487], ["Si", 0.125, 0.125, 0.3019], ["Si", 0.375, 0.375, 0.3019], ["Si", 0.125, 0.625, 0.3019], ["Si", 0.375, 0.875, 0.3019], ["Si", 0.625, 0.125, 0.3019], ["Si", 0.875, 0.375, 0.3019], ["Si", 0.625, 0.625, 0.3019], ["Si", 0.875, 0.875, 0.3019], ["Si", 0.0, 0.0, 0.2588], ["Si", 0.25, 0.25, 0.2588], ["Si", 0.0, 0.5, 0.2588], ["Si", 0.25, 0.75, 0.2588], ["Si", 0.5, 0.0, 0.2588], ["Si", 0.75, 0.25, 0.2588], ["Si", 0.5, 0.5, 0.2588], ["Si", 0.75, 0.75, 0.2588], ["Si", 0.125, 0.375, 0.2156], ["Si", 0.375, 0.125, 0.2156], ["Si", 0.125, 0.875, 0.2156], ["Si", 0.375, 0.625, 0.2156], ["Si", 0.625, 0.375, 0.2156], ["Si", 0.875, 0.125, 0.2156], ["Si", 0.625, 0.875, 0.2156], ["Si", 0.875, 0.625, 0.2156], ["Si", 0.0, 0.25, 0.1725], ["Si", 0.25, 0.0, 0.1725], ["Si", 0.0, 0.75, 0.1725], ["Si", 0.25, 0.5, 0.1725], ["Si", 0.5, 0.25, 0.1725], ["Si", 0.75, 0.0, 0.1725], ["Si", 0.5, 0.75, 0.1725], ["Si", 0.75, 0.5, 0.1725], ["Si", 0.125, 0.125, 0.1294], ["Si", 0.375, 0.375, 0.1294], ["Si", 0.125, 0.625, 0.1294], ["Si", 0.375, 0.875, 0.1294], ["Si", 0.625, 0.125, 0.1294], ["Si", 0.875, 0.375, 0.1294], ["Si", 0.625, 0.625, 0.1294], ["Si", 0.875, 0.875, 0.1294], ["Si", 0.0077, 0.9922, 0.0868], ["Si", 0.2491, 0.2514, 0.0845], ["Si", 0.0008, 0.4983, 0.084], ["Si", 0.249, 0.7503, 0.0844], ["Si", 0.4995, 0.0, 0.0842], ["Si", 0.7542, 0.2457, 0.0862], ["Si", 0.5, 0.4985, 0.0875], ["Si", 0.7471, 0.7522, 0.0867], ["Si", 0.1237, 0.3727, 0.0382], ["Si", 0.3727, 0.1235, 0.0404], ["Si", 0.1254, 0.8709, 0.0381], ["Si", 0.3761, 0.6212, 0.0436], ["Si", 0.6205, 0.3676, 0.0454], ["Si", 0.885, 0.1174, 0.0457], ["Si", 0.6281, 0.8768, 0.0409], ["Si", 0.8687, 0.6258, 0.0437], ["Si", 0.0152, 0.2204, 0.9974], ["Si", 0.2303, 0.021, 0.9954], ["Si", 0.9718, 0.7626, 0.9974], ["Si", 0.277, 0.4789, 0.9982], ["Si", 0.4855, 0.2645, 0.9984], ["Si", 0.7791, 0.9838, 0.0001], ["Si", 0.5197, 0.7266, 0.0016], ["Si", 0.7211, 0.5129, 0.0045], ["O", 0.6458, 0.5409, 0.8075], ["Sc", 0.5255, 0.784, 0.6017], ["O", 0.8884, 0.5202, 0.5441], ["Sc", 0.5232, 0.1821, 0.8841], ["O", 0.3833, 0.1721, 0.7174], ["O", 0.6988, 0.8763, 0.6139], ["O", 0.8008, 0.2845, 0.5595], ["Sc", 0.2449, 0.7623, 0.5368], ["Sc", 0.1544, 0.5566, 0.7578], ["Sc", 0.6836, 0.9833, 0.7513], ["O", 0.6889, 0.1715, 0.7384], ["Sc", 0.3835, 0.4196, 0.9123], ["O", 0.8802, 0.5455, 0.6265], ["Sc", 0.6727, 0.2829, 0.6718], ["O", 0.0907, 0.302, 0.5473], ["Sc", 0.8765, 0.5745, 0.926], ["Sc", 0.9846, 0.454, 0.6685], ["Sc", 0.1831, 0.8227, 0.811], ["Sr", 0.1582, 0.6303, 0.8919], ["O", 0.5353, 0.1645, 0.5571], ["O", 0.3988, 0.6879, 0.561], ["Sc", 0.5455, 0.6902, 0.5136], ["O", 0.9695, 0.1696, 0.7413], ["O", 0.092, 0.8187, 0.7476], ["Sc", 0.6923, 0.5289, 0.7455], ["Sc", 0.3777, 0.0755, 0.6597], ["Sc", 0.6939, 0.1792, 0.5222], ["O", 0.0429, 0.5874, 0.7086], ["O", 0.8276, 0.3562, 0.8093], ["O", 0.9357, 0.2581, 0.9569], ["Sc", 0.7485, 0.4995, 0.5876], ["O", 0.4549, 0.9623, 0.6105], ["O", 0.8634, 0.9307, 0.7311], ["O", 0.17, 0.5862, 0.541], ["Sc", 0.9983, 0.3891, 0.8339], ["O", 0.5515, 0.4814, 0.8955], ["O", 0.4716, 0.7632, 0.954], ["O", 0.1214, 0.3891, 0.7848], ["O", 0.3596, 0.3887, 0.7612], ["O", 0.637, 0.8926, 0.6989], ["O", 0.9442, 0.802, 0.6586], ["Sc", 0.0119, 0.6145, 0.5813], ["Sc", 0.4908, 0.7817, 0.7019], ["Sc", 0.5075, 0.2396, 0.7608], ["O", 0.1122, 0.2813, 0.8609], ["O", 0.4299, 0.6997, 0.6489], ["Sc", 0.8121, 0.9338, 0.6654], ["Sc", 0.0276, 0.8917, 0.6021], ["O", 0.7991, 0.2839, 0.4755], ["Sc", 0.94, 0.743, 0.7191], ["O", 0.0734, 0.9707, 0.8168], ["O", 0.5115, 0.043, 0.7763], ["O", 0.7748, 0.4492, 0.9612], ["O", 0.2878, 0.9751, 0.9512], ["O", 0.1359, 0.3275, 0.6899], ["Sc", 0.7565, 0.8395, 0.5509], ["O", 0.5454, 0.6243, 0.7299], ["O", 0.5347, 0.2794, 0.825], ["O", 0.3633, 0.9166, 0.6989], ["O", 0.0421, 0.0539, 0.4726], ["O", 0.6283, 0.3878, 0.6203], ["Sc", 0.0267, 0.9948, 0.7574], ["Sc", 0.4325, 0.0031, 0.5392], ["Sc", 0.5116, 0.9101, 0.8242], ["O", 0.7595, 0.1224, 0.6434], ["Sc", 0.3356, 0.0162, 0.7538], ["O", 0.0429, 0.4379, 0.4752], ["O", 0.8218, 0.6504, 0.7527], ["O", 0.5568, 0.8663, 0.5414], ["O", 0.1614, 0.7636, 0.5992], ["O", 0.6207, 0.6175, 0.9855], ["O", 0.2888, 0.1902, 0.6204], ["O", 0.2348, 0.8387, 0.8752], ["O", 0.364, 0.395, 0.4502], ["O", 0.3584, 0.8527, 0.7908], ["Sc", 0.7521, 0.2458, 0.9451], ["O", 0.3102, 0.4854, 0.8602], ["O", 0.9257, 0.7836, 0.5655], ["Sc", 0.2104, 0.4143, 0.5152], ["O", 0.495, 0.7568, 0.8673], ["O", 0.3763, 0.4406, 0.6459], ["O", 0.6795, 0.8818, 0.8042], ["O", 0.8831, 0.8834, 0.4489], ["O", 0.4694, 0.0092, 0.8769], ["Sc", 0.9247, 0.3651, 0.518], ["Sr", 0.2025, 0.7605, 0.6787], ["Sc", 0.6654, 0.392, 0.8448], ["O", 0.5486, 0.2366, 0.9526], ["Sc", 0.5817, 0.6558, 0.9107], ["O", 0.3209, 0.4006, 0.5676], ["O", 0.7146, 0.757, 0.4868], ["O", 0.2773, 0.1617, 0.7956], ["Sc", 0.0417, 0.1643, 0.682], ["O", 0.6512, 0.656, 0.5673], ["O", 0.1404, 0.6286, 0.4433], ["Sc", 0.4535, 0.3091, 0.6069], ["O", 0.1298, 0.5084, 0.6224], ["O", 0.5781, 0.3796, 0.7198], ["O", 0.5279, 0.1777, 0.647], ["O", 0.3029, 0.6198, 0.729], ["O", 0.7352, 0.0676, 0.9615], ["O", 0.3548, 0.2529, 0.8883], ["Sc", 0.3837, 0.8718, 0.9087], ["O", 0.2544, 0.9589, 0.5367], ["Sc", 0.6217, 0.0542, 0.606], ["Sc", 0.3048, 0.5648, 0.602], ["Sr", 0.1726, 0.0773, 0.8791], ["O", 0.7038, 0.2513, 0.8868], ["O", 0.4604, 0.009, 0.4778], ["O", 0.6429, 0.1329, 0.4517], ["Sr", 0.8013, 0.7101, 0.8251], ["O", 0.0232, 0.049, 0.5658], ["O", 0.9573, 0.528, 0.874], ["O", 0.3199, 0.7555, 0.4774], ["O", 0.3828, 0.372, 0.9853], ["O", 0.9904, 0.2785, 0.6307], ["Sc", 0.897, 0.1511, 0.5962], ["O", 0.1244, 0.1235, 0.9816], ["O", 0.9734, 0.0289, 0.645], ["Sr", 0.4273, 0.6072, 0.8062], ["O", 0.8738, 0.8728, 0.9852], ["O", 0.0044, 0.6841, 0.9547], ["O", 0.5338, 0.546, 0.4762], ["Sc", 0.8326, 0.2731, 0.7532], ["O", 0.8254, 0.3858, 0.7037], ["O", 0.1453, 0.646, 0.8128], ["O", 0.7551, 0.6806, 0.9012], ["O", 0.2588, 0.5266, 0.95], ["O", 0.7586, 0.039, 0.5544], ["Sc", 0.2728, 0.3214, 0.8306], ["Sc", 0.422, 0.4895, 0.7063], ["Sc", 0.1389, 0.1006, 0.5211], ["O", 0.1674, 0.0694, 0.7185], ["Sc", 0.1671, 0.3244, 0.611], ["Sc", 0.2244, 0.2627, 0.7417], ["O", 0.233, 0.2347, 0.4819]]}, "structure_after_r2scan": {"lattice_angstrom": [[10.88, 0.0, 0.0], [0.0, 10.88, 0.0], [0.0, 0.0, 31.532]], "sites_fractional": [["Si", 0.9807, 0.9827, 0.4313], ["Si", 0.2728, 0.2759, 0.4335], ["Si", 0.0374, 0.5189, 0.4299], ["Si", 0.2466, 0.7267, 0.4316], ["Si", 0.5227, 0.0358, 0.4329], ["Si", 0.738, 0.2341, 0.4289], ["Si", 0.4769, 0.4862, 0.4321], ["Si", 0.7672, 0.7824, 0.4389], ["Si", 0.1316, 0.3741, 0.3864], ["Si", 0.3794, 0.134, 0.3896], ["Si", 0.1304, 0.8745, 0.3919], ["Si", 0.3801, 0.6247, 0.386], ["Si", 0.6225, 0.377, 0.3901], ["Si", 0.877, 0.123, 0.3872], ["Si", 0.6264, 0.8809, 0.3922], ["Si", 0.8732, 0.6279, 0.3959], ["Si", 0.0013, 0.2505, 0.3449], ["Si", 0.2516, 0.0022, 0.3472], ["Si", 0.0003, 0.7496, 0.3479], ["Si", 0.2532, 0.5009, 0.3434], ["Si", 0.5018, 0.2537, 0.3445], ["Si", 0.7486, 0.9998, 0.3449], ["Si", 0.505, 0.7551, 0.3459], ["Si", 0.7522, 0.5038, 0.348], ["Si", 0.125, 0.125, 0.3019], ["Si", 0.375, 0.375, 0.3019], ["Si", 0.125, 0.625, 0.3019], ["Si", 0.375, 0.875, 0.3019], ["Si", 0.625, 0.125, 0.3019], ["Si", 0.875, 0.375, 0.3019], ["Si", 0.625, 0.625, 0.3019], ["Si", 0.875, 0.875, 0.3019], ["Si", 0.0, 0.0, 0.2588], ["Si", 0.25, 0.25, 0.2588], ["Si", 0.0, 0.5, 0.2588], ["Si", 0.25, 0.75, 0.2588], ["Si", 0.5, 0.0, 0.2588], ["Si", 0.75, 0.25, 0.2588], ["Si", 0.5, 0.5, 0.2588], ["Si", 0.75, 0.75, 0.2588], ["Si", 0.125, 0.375, 0.2156], ["Si", 0.375, 0.125, 0.2156], ["Si", 0.125, 0.875, 0.2156], ["Si", 0.375, 0.625, 0.2156], ["Si", 0.625, 0.375, 0.2156], ["Si", 0.875, 0.125, 0.2156], ["Si", 0.625, 0.875, 0.2156], ["Si", 0.875, 0.625, 0.2156], ["Si", 0.0, 0.25, 0.1725], ["Si", 0.25, 0.0, 0.1725], ["Si", 0.0, 0.75, 0.1725], ["Si", 0.25, 0.5, 0.1725], ["Si", 0.5, 0.25, 0.1725], ["Si", 0.75, 0.0, 0.1725], ["Si", 0.5, 0.75, 0.1725], ["Si", 0.75, 0.5, 0.1725], ["Si", 0.125, 0.125, 0.1294], ["Si", 0.375, 0.375, 0.1294], ["Si", 0.125, 0.625, 0.1294], ["Si", 0.375, 0.875, 0.1294], ["Si", 0.625, 0.125, 0.1294], ["Si", 0.875, 0.375, 0.1294], ["Si", 0.625, 0.625, 0.1294], ["Si", 0.875, 0.875, 0.1294], ["Si", 0.0054, 0.9934, 0.0867], ["Si", 0.2479, 0.2518, 0.0844], ["Si", 0.9992, 0.4991, 0.0837], ["Si", 0.2479, 0.7508, 0.0846], ["Si", 0.4989, 0.9999, 0.084], ["Si", 0.7529, 0.2469, 0.0863], ["Si", 0.4984, 0.5, 0.0874], ["Si", 0.7465, 0.7524, 0.0861], ["Si", 0.1204, 0.3721, 0.0378], ["Si", 0.3699, 0.1226, 0.0401], ["Si", 0.1216, 0.8691, 0.0383], ["Si", 0.3733, 0.6223, 0.0432], ["Si", 0.6187, 0.3681, 0.0452], ["Si", 0.8801, 0.1178, 0.0456], ["Si", 0.6263, 0.8765, 0.0399], ["Si", 0.8663, 0.6252, 0.0422], ["Si", 0.0098, 0.2195, 0.9974], ["Si", 0.2244, 0.0197, 0.9963], ["Si", 0.9681, 0.7638, 0.996], ["Si", 0.2732, 0.48, 0.9986], ["Si", 0.4813, 0.2655, 0.9989], ["Si", 0.7769, 0.9843, 0.9992], ["Si", 0.5157, 0.7273, 0.0008], ["Si", 0.7163, 0.5136, 0.0031], ["O", 0.6322, 0.535, 0.8047], ["Sc", 0.5126, 0.7863, 0.6013], ["O", 0.8751, 0.5233, 0.544], ["Sc", 0.5164, 0.1782, 0.8852], ["O", 0.3668, 0.1757, 0.7149], ["O", 0.6858, 0.8783, 0.6127], ["O", 0.7872, 0.2871, 0.5588], ["Sc", 0.2321, 0.7646, 0.5356], ["Sc", 0.1635, 0.5456, 0.7561], ["Sc", 0.6637, 0.9792, 0.7486], ["O", 0.6664, 0.1707, 0.7367], ["Sc", 0.3757, 0.4163, 0.9135], ["O", 0.8663, 0.5472, 0.6265], ["Sc", 0.6542, 0.2834, 0.6712], ["O", 0.0764, 0.3068, 0.5461], ["Sc", 0.871, 0.5744, 0.9251], ["Sc", 0.9712, 0.4566, 0.6698], ["Sc", 0.1697, 0.8238, 0.8105], ["Sr", 0.1522, 0.6254, 0.8902], ["O", 0.5235, 0.1677, 0.5557], ["O", 0.3857, 0.6906, 0.5599], ["Sc", 0.5318, 0.6928, 0.5124], ["O", 0.9322, 0.1598, 0.7387], ["O", 0.0754, 0.8259, 0.7486], ["Sc", 0.6788, 0.5266, 0.7425], ["Sc", 0.365, 0.079, 0.6573], ["Sc", 0.6816, 0.1807, 0.521], ["O", 0.0392, 0.5879, 0.7097], ["O", 0.815, 0.348, 0.8107], ["O", 0.9316, 0.2549, 0.9559], ["Sc", 0.7351, 0.5018, 0.5872], ["O", 0.442, 0.9658, 0.6081], ["O", 0.8431, 0.9225, 0.7302], ["O", 0.1549, 0.5902, 0.5404], ["Sc", 0.9836, 0.3741, 0.8357], ["O", 0.5383, 0.4831, 0.8933], ["O", 0.4668, 0.7664, 0.9533], ["O", 0.1072, 0.3807, 0.7885], ["O", 0.3238, 0.4175, 0.7532], ["O", 0.6111, 0.8925, 0.6967], ["O", 0.9332, 0.8015, 0.6584], ["Sc", 0.996, 0.6184, 0.5814], ["Sc", 0.4608, 0.78, 0.7022], ["Sc", 0.4912, 0.2308, 0.761], ["O", 0.0896, 0.2522, 0.8628], ["O", 0.4106, 0.702, 0.6467], ["Sc", 0.7971, 0.9295, 0.6649], ["Sc", 0.0142, 0.8966, 0.6008], ["O", 0.79, 0.2839, 0.4746], ["Sc", 0.9292, 0.741, 0.7198], ["O", 0.049, 0.9671, 0.8195], ["O", 0.4953, 0.0402, 0.7739], ["O", 0.7682, 0.4494, 0.9594], ["O", 0.2758, 0.9723, 0.9511], ["O", 0.1093, 0.3303, 0.693], ["Sc", 0.7421, 0.8414, 0.5494], ["O", 0.5407, 0.6262, 0.7242], ["O", 0.5252, 0.2763, 0.8246], ["O", 0.3375, 0.9237, 0.6958], ["O", 0.0337, 0.0543, 0.4717], ["O", 0.6134, 0.3905, 0.6196], ["Sc", 0.0022, 0.9947, 0.7599], ["Sc", 0.4211, 0.0057, 0.5378], ["Sc", 0.4937, 0.9088, 0.8225], ["O", 0.745, 0.1249, 0.6429], ["Sc", 0.3159, 0.0188, 0.7515], ["O", 0.0295, 0.4407, 0.4741], ["O", 0.8113, 0.6453, 0.7516], ["O", 0.5444, 0.868, 0.5405], ["O", 0.1476, 0.768, 0.5977], ["O", 0.6152, 0.6174, 0.9837], ["O", 0.2731, 0.1939, 0.6188], ["O", 0.2199, 0.8403, 0.8753], ["O", 0.3624, 0.3945, 0.4482], ["O", 0.3395, 0.8594, 0.7888], ["Sc", 0.7452, 0.2465, 0.9458], ["O", 0.293, 0.4699, 0.8612], ["O", 0.911, 0.7875, 0.5654], ["Sc", 0.195, 0.4195, 0.514], ["O", 0.479, 0.7525, 0.8659], ["O", 0.3608, 0.443, 0.6433], ["O", 0.6573, 0.8738, 0.8007], ["O", 0.8777, 0.8825, 0.4483], ["O", 0.4692, 0.0047, 0.8769], ["Sc", 0.911, 0.3686, 0.5173], ["Sr", 0.1806, 0.7645, 0.6773], ["Sc", 0.6529, 0.3903, 0.8446], ["O", 0.5439, 0.2362, 0.9531], ["Sc", 0.572, 0.6559, 0.91], ["O", 0.3059, 0.4043, 0.5658], ["O", 0.7036, 0.7601, 0.4854], ["O", 0.2888, 0.1749, 0.7927], ["Sc", 0.0218, 0.1654, 0.6834], ["O", 0.6379, 0.6586, 0.5664], ["O", 0.138, 0.6254, 0.4427], ["Sc", 0.4396, 0.3128, 0.6046], ["O", 0.1153, 0.5111, 0.6219], ["O", 0.5576, 0.3784, 0.7196], ["O", 0.5133, 0.1812, 0.6449], ["O", 0.3007, 0.6417, 0.725], ["O", 0.7327, 0.0662, 0.9599], ["O", 0.3489, 0.2474, 0.8916], ["Sc", 0.3728, 0.8736, 0.9081], ["O", 0.2424, 0.9615, 0.5349], ["Sc", 0.6093, 0.0565, 0.6049], ["Sc", 0.2901, 0.569, 0.601], ["Sr", 0.1048, 0.0506, 0.8926], ["O", 0.6951, 0.2522, 0.8874], ["O", 0.4539, 0.0097, 0.4766], ["O", 0.6366, 0.1322, 0.4499], ["Sr", 0.779, 0.7069, 0.8226], ["O", 0.011, 0.0549, 0.5652], ["O", 0.9543, 0.5196, 0.8743], ["O", 0.314, 0.7549, 0.4767], ["O", 0.379, 0.3728, 0.9853], ["O", 0.9775, 0.2809, 0.6303], ["Sc", 0.8827, 0.1547, 0.5961], ["O", 0.116, 0.1191, 0.9809], ["O", 0.9579, 0.03, 0.6447], ["Sr", 0.412, 0.5976, 0.8084], ["O", 0.8751, 0.8775, 0.9827], ["O", 0.9987, 0.689, 0.952], ["O", 0.5289, 0.548, 0.4749], ["Sc", 0.8086, 0.2733, 0.7531], ["O", 0.8066, 0.3888, 0.7037], ["O", 0.1625, 0.6429, 0.8097], ["O", 0.7456, 0.673, 0.8983], ["O", 0.2535, 0.5279, 0.9501], ["O", 0.7458, 0.0409, 0.5535], ["Sc", 0.2503, 0.2991, 0.8379], ["Sc", 0.4118, 0.4988, 0.7026], ["Sc", 0.1279, 0.1046, 0.5202], ["O", 0.1442, 0.0791, 0.7244], ["Sc", 0.1511, 0.3276, 0.6087], ["Sc", 0.2112, 0.2691, 0.7422], ["O", 0.2246, 0.2396, 0.4812]]}, "definitions": "The barrier for holes is the channel's valence edge less the insulator's, and that for electrons is the insulator's conduction edge less the channel's. By our own rule, the glass's valence edge passes over one filled level for every 20 anions, which in oxides usually puts it 0.2 to 0.7 eV under the highest, and with nitrogen can put it further. Its conduction edge passes over up to as many empty levels that are spread over fewer than ten atoms.", "run_times": ["r²SCAN and HSE06 on the channel's crystal in our DFT code (8 atoms): 26 s on 16 vCPUs (Intel Xeon).", "melt, quench and vibrations of the glass with PET-MAD, 6 runs (103 atoms): 1,212 to 1,484 s each on 4 vCPUs (Intel Xeon).", "r²SCAN relaxation of the glass in our DFT code, 6 runs (103 atoms): 167 to 566 s each on 16 vCPUs (AMD EPYC, Intel Xeon).", "levels of the glass in our DFT code, once with HSE06 and twice with dielectric-dependent PBE0, 6 runs (103 atoms): 235 to 528 s each on 16 vCPUs (AMD EPYC, Intel Xeon).", "melt and quench of the insulator on the channel with PET-MAD, 10 runs (224 atoms): 611 to 2,261 s each on 16 vCPUs (AMD EPYC, Intel Xeon).", "r²SCAN relaxation of the stack in our DFT code, 10 runs (224 atoms): 129 to 383 s each on 16 vCPUs (AMD EPYC, Intel Xeon)."]}